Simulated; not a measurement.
{"formula": "Rb2PbO3", "space_group": "Pnma", "property": "point defect", "of": {"defect": "Cr on Pb's site"}, "method": {"name": "DD-RSH-CAM supercell at one k-point, with the atoms held where r²SCAN left them after a search in PBEsol, and corrected for its size", "program": "VASP 6.6.1, with our DFT code for the band gap and the permittivities, and pydefect 0.10.1 for the correction", "known_error": "Only four levels of V to Ni in semiconductors were checked, which were 0.5 eV from measured ones on average and up to 1.2."}, "notes": ["Charges from +2 to 0 were calculated, in a supercell of 48 atoms whose images lie 9.6 Å apart. There, at one mean-value k-point, away from Γ, VASP relaxed 16 defect structures with PBEsol, and then, with r²SCAN, the best at each charge that the defect held. A relaxation stops, often at its first step in the second functional, once it is predicted to gain under 4 meV more in the first or 8 meV in the second, and that gain is counted. One that runs out of steps may have up to 50 meV left. The size correction (after Kumagai and Oba) uses a static permittivity of 7.5 to 12.8 by axis.", "Only the nearest neighbours are listed, so longer bonds may be left out.", "In our tests on nine oxides of Zn, Cd or main-group metals, DD-RSH-CAM's gap was always wider than the measured one, by 0.7 eV on average. So this gap may be too wide, and levels may lie nearer one edge or both than is given.", "The remaining notes are on the crystal's structure and ground state.", "The gap in r²SCAN is typically 20 to 30% too narrow, by our tests."], "caution": "Some of these results are doubtful; see the notes after them.", "structure": {"cell": {"a": 6.061, "b": 10.911, "c": 7.392}, "sites": [["Rb", "8d", 0.2346, 0.087, 0.1076], ["Pb", "4c", 0.2657, 0.25, 0.6571], ["O", "4c", 0.3376, 0.25, 0.3885], ["O", "8d", 0.0068, 0.1201, 0.7289]], "relaxed_in": "r²SCAN", "starting_structure": "a measured one from the Crystallography Open Database"}, "values": {"host_band_gap_eV": 4.25, "stable_charges": [1, 0], "further_charges_may_be_stable": true, "transition_levels": [{"charges": "+1/0", "above_valence_band_eV": 3.86, "below_conduction_band_eV": 0.39}]}, "ground_state": {"method": "r²SCAN", "program": "our DFT code", "energy_above_hull_meV_per_atom": 0, "magnetic_order": "none"}, "notes_on_the_results": {"notes": ["VASP then ran DD-RSH-CAM on three of the defect's structures and on the perfect cell, with the atoms held. Those are the states that were stable in r²SCAN or might become so, with any other spin that lay lowest in PBEsol but that neither of the two could hold, and the hybrid hasn't tested any other charge. The valence-band top is the perfect cell's highest level, moved by r²SCAN's step from its k-point to the true top, and the gap of 4.3 eV is DD-RSH-CAM's by our DFT code. These values leave out spin–orbit coupling, which hardly changes the ground state's gap. DD-RSH-CAM's share of exact exchange falls from 100% at short range to 29% at long range, which is the inverse of the crystal's electronic permittivity, and is half way between at 0.4 Å.", "The study in r²SCAN has these doubts. At a charge of +2, but for the move of the valence-band top to HSE06's, holes are bound hardly more deeply than in the perfect crystal, if at all, and may lie on the host. So that charge isn't counted. Whether a charge more positive than +1 is stable isn't known, since that turns on an energy that this method can't give. The hybrid ran only on its structures, so a level beside a charge of +2 isn't settled here either.", "As the Fermi level rises through the gap, the defect's charge goes from +1 to 0. (+1/0) lies 3.86 eV above the valence-band top and 0.39 eV below the conduction-band bottom. No negative state was found to be stable in the gap.", "Counting from the valence-band top, the study from r²SCAN's energies, in HSE06's gap of 2.7 eV, has (+2/+1) at 0.39 eV; (+1/0) at 2.12 eV. That puts (+2/+1) 2.35 eV and (+1/0) 0.62 eV below HSE06's conduction-band bottom. Not all of that study's levels are settled.", "At a charge of +1, with one unpaired electron and 67% of the atoms' spin on one Cr, it has 5 O at 1.63 to 1.85 Å, where Pb had 5 O at 2.03 to 2.20 Å. At a charge of 0, it has 5 O at 1.64 to 1.84 Å, where Pb had 5 O at 2.03 to 2.20 Å.", "At a charge of 0, DD-RSH-CAM leaves a force of 2.6 eV/Å, net of any in the perfect cell, on an atom, so that state might gain up to some tenths of an eV by relaxing.", "Where Cr has a partly filled d or f shell, its levels are less sure, since its structures and spins come from semilocal functionals, and a hybrid too can misplace such a shell. No run was made at a negative charge, since the search stops where PBEsol shows no level of the defect's own for more electrons, so such a state isn't ruled out."]}, "run_times": {"this_property": ["Our DFT code, r²SCAN DFPT permittivity and Born charges with their ground state (24 atoms, 36 k-points, further k-points of its own for the field's response): 4.3 min on 4 vCPUs (Intel Xeon Platinum 8259CL).", "Our DFT code, RPA@r²SCAN dielectric matrix at one q-point with its ground state (24 atoms, 2 k-points, 2,039 empty bands, 150 eV screening cutoff): 53 s on 16 vCPUs (AMD EPYC).", "Our DFT code, DD-RSH-CAM single point (24 atoms, 24 k-points): 90 s on 16 vCPUs (AMD EPYC).", "Our DFT code, DD-RSH-CAM's screened stand-in single point with band energies (24 atoms, 24 k-points, bands at 1 k-point): 3.5 min on 16 vCPUs (Intel Xeon).", "Our DFT code, r²SCAN single point (24 atoms, 24 k-points): 15 s on 4 vCPUs (Intel Xeon).", "Our DFT code, HSE06 single point with band energies (24 atoms, 24 k-points, bands at 1 k-point): 97 s on 16 vCPUs (AMD EPYC).", "Our DFT code, r²SCAN single point with band energies (24 atoms, 54 k-points, bands at 4 k-points): 31 s on 4 vCPUs (Intel Xeon).", "Our DFT code, r²SCAN DFPT Γ-point phonons, permittivity and Born charges with their ground state (24 atoms, 36 k-points, further k-points of its own for the field's response): 3.9 min on 16 vCPUs (Intel Xeon).", "pydefect, finite-size charge corrections, 14 runs: 2 to 4 s each on 4 vCPUs, summing to 44 s.", "Its runs, timed or not, include those on the perfect crystal, and the semilocal search for the defect's structures."]}}